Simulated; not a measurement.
{"formula": "Hf4Ti2Ga3C3", "space_group": "C2/c", "property": "electric field gradients and quadrupole couplings", "method": {"name": "r²SCAN", "program": "dft", "known_error": "In our tests on 74 crystals, 83 quadrupole couplings of various elements lay typically 10% from the measured ones, and within 25% four times in five, though small ones can be far off."}, "notes": ["The gradients are for atoms at rest. Vzz is the tensor's principal value of largest size. A coupling is the size of eQVzz/h, for the isotope's tabulated quadrupole moment Q (Stone, IAEA, INDC(NDS)-0833, 2021). A site's number counts its element's sites in the structure's order.", "Spin–orbit coupling is left out, which can move the gradients at and beside Hf. In our tests it moved some heavy elements' by next to nothing, and Bi's in Bi₂Se₃ by over half."], "values": {"sites": {"Hf1": {"Vzz_1e21_V_per_m2": 6.92, "asymmetry": 0.1, "isotope": "177Hf", "quadrupole_coupling_size_MHz": 564, "highest_NQR_line_MHz": 121}, "Hf2": {"Vzz_1e21_V_per_m2": 6.99, "asymmetry": 0.1, "isotope": "177Hf", "quadrupole_coupling_size_MHz": 570, "highest_NQR_line_MHz": 122}, "Ti": {"Vzz_1e21_V_per_m2": 1.68, "asymmetry": 0.12, "isotope": "49Ti", "quadrupole_coupling_size_MHz": 10.0, "highest_NQR_line_MHz": 2.14}, "Ga1": {"Vzz_1e21_V_per_m2": -15.5, "asymmetry": 0.23, "Vzz_axis": "at 35° to its shortest bond (to Ti)", "isotope": "69Ga", "quadrupole_coupling_size_MHz": 64.1, "highest_NQR_line_MHz": 32.3}, "Ga2": {"Vzz_1e21_V_per_m2": -15.5, "asymmetry": 0.23, "Vzz_axis": "at 35° to its shortest bond (to Ti)", "isotope": "69Ga", "quadrupole_coupling_size_MHz": 64.0, "highest_NQR_line_MHz": 32.3}, "C1": {"Vzz_1e21_V_per_m2": 0.28, "asymmetry": 0.61}, "C2": {"Vzz_1e21_V_per_m2": 0.26, "asymmetry": 0.33}}}, "structure": {"cell": {"a": 9.646, "b": 5.569, "c": 14.018, "beta": 103.23}, "sites": [["Hf", "8f", 0.1142, 0.0823, 0.0927], ["Hf", "8f", 0.2187, 0.0838, 0.4073], ["Ti", "8f", 0.0569, 0.4162, 0.9192], ["Ga", "4e", 0, 0.8773, 0.25], ["Ga", "8f", 0.1471, 0.4361, 0.2499], ["C", "4c", 0.25, 0.25, 0], ["C", "8f", 0.082, 0.254, 0.5]], "relaxed_in": "r²SCAN", "starting_structure": "a calculated one from the Open Quantum Materials Database"}, "ground_state": {"method": "r²SCAN", "program": "dft", "energy_above_hull_meV_per_atom": 20, "magnetic_order": "none"}, "notes_on_the_results": {"notes": ["By Löwdin's projections, Ga1's p orbital along the axis of Vzz holds 1.07 electrons, and the two across it 0.66 each on average; Ga2's p orbital along the axis of Vzz holds 1.07 electrons, and the two across it 0.66 each on average. These counts move charge from anions to cations, so they compare only between sites with like neighbours, and to about 0.03 electron. In our tests such counts followed large changes of a gradient, but not always those of about 10%.", "At Hf1, Hf2, Ti, C1 and C2, a coarser mesh of k-points may change the gradient by up to a quarter, or by 0.04 × 10²¹ V/m² where it is small."]}, "run_times": {"this_property": ["r²SCAN single point with electric field gradients, 2 runs (24 atoms): 50 s (243 k-points) and 1.8 min (576 k-points) on 16 vCPUs (Intel Xeon).", "r²SCAN single point (24 atoms, 243 k-points): 72 s on 16 vCPUs (Intel Xeon).", "Together these used 61 vCPU-minutes."]}}